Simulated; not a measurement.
{"subject": "Diffusion of Cl along the coincidence interface of Cu(111) with Ta-terminated WC-type TaN(0001)", "series": ["Solutes and the host's own atoms diffusing along the coincidence interface of Cu(111) with Ta-terminated WC-type TaN(0001), in which the moving element changes", "Diffusion of Cl along interfaces of Cu (fcc), in which the liner or cap changes"], "method": "Plane-wave PAW r²SCAN, at a cutoff of 510 eV, with no spin–orbit coupling, zero-point energy, tunnelling or entropy. The periodic cell has 147 sites and one defect, 8.8 Å from its images. Its size is fixed, as are the atoms at its second interface, 14.7 Å away through the Cu and 11.0 Å on the other side. The perfect crystal's cell has 108 sites, and meshes that are about as dense. A learned potential proposed the defect's forms and the hops between them, some of several atoms at once, from 4.5 Å into the Cu, where heights are negative, to 1.0 Å beyond the interface. The guest wasn't tried on the sites of the TaN or inside that, where it may lie lower. An optimiser of ours then relaxed on r²SCAN's forces the forms that might be lowest, and the forms and saddles of the lowest routes, aiming at 0.03 eV/Å, on 6 k-points and with a Gaussian smearing of 0.25 eV. Those runs had no spin. It passed by those of the host's hops that the potential, corrected by the case's DFT results, put about 0.3 eV or more under their route's top. For some lesser hop it found only a path that stays under the route's top, and no saddle. Hops in which atoms pass from site to site in a ring round the cell were left out. Each relaxed hop was traced from end to end, in steps that move no atom by more than about 1 Å, so a short one may have no points but its ends and its top. No frequencies were calculated. Each energy is a single point on 33 k-points, with a search for lower electronic states, extrapolated from a smearing of 0.15 eV. There the program solves a few k-points and interpolates to the rest, and the search's trials take a coarser mesh. The other methods are such single points on r²SCAN's deciding structures, on 33 k-points, scaled to their own volume of Cu: PBEsol (480 eV, lengths × 0.9964) and RPBE (480 eV, lengths × 1.0269). Lengths, charges and moments are r²SCAN's. A route is a chain of hops that carries Cl on without end, at least partly along the named direction, and its migration barrier is its highest point over that defect's lowest form. A guest and its vacancy or extra atom travel together, within about half the cell's width, so routes on which they part are left out. Each activation energy counts from the lowest state in its own cell, so where the interface binds the mover it can have a higher one than the crystal and still carry more. An activation energy adds the cost of forming that defect from the lowest state of Cl in the same cell, with the host's atoms taken from or given to the perfect crystal.", "known_errors": "In random cases without a gap, a second search, twice as hard and on another potential, changed the easiest direction's value by 0.03 eV on average (2% of the mean value), and by over 0.1 eV in 4 of 32, and the other direction's by 0.02 eV on average (1% of the mean value), and by over 0.1 eV in 3 of 32. In tests, mostly of metals' grain boundaries, a new search in a cell of about twice the area changed the easiest direction's value by 0.15 eV on average (8% of the mean value), and by over 0.1 eV in 7 of 12, and the other direction's by 0.13 eV on average (6% of the mean value), and by over 0.1 eV in 3 of 11. One ordered boundary or interface at 0 K isn't a real one, which is more disordered and has many routes.", "lab_check": "This sort missed its lab check, of activation energies along wires' interfaces. Differences between liners or caps were off by 0.39 eV, or 128% of their measured size. Real liners and caps are often amorphous, and ours are crystals.", "clean_interface": {"method": "r²SCAN", "surface_cells_of_wire_and_partner": [4, 3], "angle_between_their_shortest_lattice_vectors_deg": 30.0, "wire_strain_percent": 0, "partner_principal_strains_percent": [-0.6, -0.6], "wire_thickness_A": 14.7, "partner_thickness_A": 11.0, "wire_atoms_in_a_full_layer": 12, "wire_atoms_added_at_the_interface": 0, "wires_outer_layers": [{"atoms": 12, "spacing_from_the_partners_first_layer_A": 2.31}], "pairs_across_the_interface": {"Cu-N": {"shortest_A": 3.84}, "Cu-Ta": {"shortest_A": 2.54, "within_3.62_A": {"pairs_per_nm2": 54.2, "mean_A": 2.9}}}, "work_of_separation_J_m2": 3.86, "work_of_parting_one_layer_within_the_wire_J_m2": 3.1, "found_by": "learned potentials' searches over translations and the number of the wire's atoms, with the lowest forms relaxed in r²SCAN. The orientation and termination were chosen, and the interface was kept sharp."}, "doubts": ["Some of these results are doubtful; see the notes after them."], "in_the_perfect_crystal": [{"defect": "Cl on a site", "searched": {"PET-MAD": {"starts": 5, "forms": 1}, "r²SCAN": {"forms": 1}}, "forms": [{"form": "A", "Cl": {"neighbours_A": {"Cu": [2.6, 2.6, 2.61, 2.61, 2.61, 2.61, 2.61, 2.62, 2.62, 2.62, 2.62, 2.62]}, "next_atom_beyond_those_A": 3.58, "Voronoi_volume_A3": 12.6, "from_the_nearest_Cu_site_A": 0.01, "Bader_charge_e": -0.61}, "over_the_lowest_form_eV": {"r²SCAN": 0.0}}], "lowest_form_over_the_lowest_state_of_Cl_here_eV": {"r²SCAN": 0.0, "PBEsol": 0.0, "RPBE": 0.0}}, {"defect": "Cl in place of Cu, with one Cu vacancy", "searched": {"PET-MAD": {"starts": 20, "forms": 5, "paths": 17}, "r²SCAN": {"forms": 2, "paths": 1, "further_tops_looked_at": 3}}, "forms": [{"form": "A", "Cl": {"neighbours_A": {"Cu": [2.33, 2.33, 2.33, 2.33]}, "next_atom_beyond_those_A": 2.82, "Voronoi_volume_A3": 15.1, "from_the_nearest_Cu_site_A": 1.17, "Bader_charge_e": -0.59}, "emptiest_Cu_site_before_it_was_emptied": {"neighbours_A": {"Cu": [2.53, 2.53, 2.53, 2.53, 2.53, 2.53, 2.53, 2.53, 2.53, 2.53, 2.53, 2.53]}, "next_atom_beyond_those_A": 3.58, "Voronoi_volume_A3": 11.4}, "nearest_atom_to_that_site_now_A": 1.36, "Cl_to_that_A": 1.36, "over_the_lowest_form_eV": {"r²SCAN": 0.0}}, {"form": "B", "Cl": {"neighbours_A": {"Cu": [2.58, 2.58, 2.59, 2.59, 2.6, 2.6, 2.61, 2.62, 2.63, 2.63, 2.67, 2.68]}, "next_atom_beyond_those_A": 3.56, "Voronoi_volume_A3": 12.6, "from_the_nearest_Cu_site_A": 0.04, "Bader_charge_e": -0.61}, "emptiest_Cu_site_before_it_was_emptied": {"neighbours_A": {"Cu": [2.53, 2.53, 2.53, 2.53, 2.53, 2.53, 2.53, 2.53, 2.53, 2.53, 2.53, 2.53]}, "next_atom_beyond_those_A": 3.58, "Voronoi_volume_A3": 11.4}, "nearest_atom_to_that_site_now_A": 2.43, "Cl_to_that_A": 4.42, "over_the_lowest_form_eV": {"r²SCAN": 0.86}}], "lowest_form_over_the_lowest_state_of_Cl_here_eV": {"r²SCAN": 0.28, "PBEsol": 0.48, "RPBE": 0.24}, "main_hops": [{"hop": 1, "between_forms": ["A", "B"], "atoms_that_move_A": [["Cu", 2.44], ["Cl", 1.21]], "Cl_at_the_top": {"neighbours_A": {"Cu": [2.37, 2.4, 2.42, 2.52, 2.59, 2.71, 2.75, 2.82, 2.86, 2.86, 2.94]}, "next_atom_beyond_those_A": 3.04, "Voronoi_volume_A3": 13.3, "Bader_charge_e": -0.6}, "top_over_its_two_ends_eV": {"r²SCAN": [1.16, 0.3]}, "top_over_the_lowest_form_eV": {"r²SCAN": 1.16}}], "lowest_route_in_any_direction": {"hops_in_a_repeat": 7, "repeat_A": 2.53, "highest_hop": 1, "migration_barrier_eV": {"r²SCAN": 1.16, "PBEsol": 1.12, "RPBE": 1.01}}}, {"defect": "Cl as an interstitial, or on a site beside an interstitial Cu atom", "not_calculated": "The learned potential put this defect's forms, and any routes that it found, over 1 eV above another's."}], "at_the_interface": [{"defect": "Cl on a site", "searched": {"PET-MAD": {"starts": 20, "forms": 4}, "r²SCAN": {"forms": 2}}, "forms": [{"form": "A", "Cl": {"height_A": -0.55, "neighbours_A": {"Cu": [2.23, 2.59, 2.66], "Ta": [2.34, 2.51, 2.52]}, "next_atom_beyond_those_A": 2.93, "Voronoi_volume_A3": 14.0, "from_the_nearest_Cu_site_A": 0.77, "Bader_charge_e": -0.79}, "over_the_lowest_form_eV": {"r²SCAN": 0.0}}]}, {"defect": "Cl in place of Cu, with one Cu vacancy", "searched": {"PET-MAD": {"starts": 96, "forms": 58, "paths": 334}, "r²SCAN": {"forms": 19, "paths": 14, "further_tops_looked_at": 18}}, "forms": [{"form": "A", "Cl": {"height_A": -0.58, "neighbours_A": {"Ta": [2.45, 2.46, 2.47], "Cu": [2.67, 2.7, 2.78]}, "next_atom_beyond_those_A": 3.18, "Voronoi_volume_A3": 16.6, "from_the_nearest_Cu_site_A": 0.92, "Bader_charge_e": -0.74}, "emptiest_Cu_site_before_it_was_emptied": {"height_A": -1.12, "neighbours_A": {"Cu": [2.36, 2.36, 2.36, 2.57, 2.57, 2.57, 2.7, 2.7, 2.7], "Ta": [2.82, 2.82, 2.82]}, "next_atom_beyond_those_A": 3.6, "Voronoi_volume_A3": 12.3}, "nearest_atom_to_that_site_now_A": 1.74, "Cl_to_that_A": 1.74, "over_the_lowest_form_eV": {"r²SCAN": 0.0}}, {"form": "B", "Cl": {"height_A": -0.74, "neighbours_A": {"Cu": [2.4, 2.58, 2.59, 2.93], "Ta": [2.47, 2.49, 2.67]}, "next_atom_beyond_those_A": 3.28, "Voronoi_volume_A3": 16.0, "from_the_nearest_Cu_site_A": 1.38, "Bader_charge_e": -0.77}, "emptiest_Cu_site_before_it_was_emptied": {"height_A": -1.16, "neighbours_A": {"Cu": [2.36, 2.48, 2.54, 2.54, 2.54, 2.55, 2.55, 2.61, 2.7], "Ta": [2.54]}, "next_atom_beyond_those_A": 3.12, "Voronoi_volume_A3": 12.6}, "nearest_atom_to_that_site_now_A": 1.51, "Cl_to_that_A": 1.51, "over_the_lowest_form_eV": {"r²SCAN": 0.48}}, {"form": "C", "Cl": {"height_A": -0.66, "neighbours_A": {"Cu": [2.24, 2.43, 2.75, 2.84], "Ta": [2.37, 2.57, 2.65]}, "next_atom_beyond_those_A": 2.89, "Voronoi_volume_A3": 14.5, "from_the_nearest_Cu_site_A": 0.64, "Bader_charge_e": -0.76}, "emptiest_Cu_site_before_it_was_emptied": {"height_A": -3.23, "neighbours_A": {"Cu": [2.49, 2.49, 2.49, 2.53, 2.53, 2.53, 2.54, 2.54, 2.54, 2.57, 2.57, 2.57]}, "next_atom_beyond_those_A": 3.58, "Voronoi_volume_A3": 11.5}, "nearest_atom_to_that_site_now_A": 2.33, "Cl_to_that_A": 2.97, "over_the_lowest_form_eV": {"r²SCAN": 1.57}}], "lowest_form_over_the_lowest_state_of_Cl_here_eV": {"r²SCAN": 0.0, "PBEsol": 0.0, "RPBE": 0.0}, "main_hops": [{"hop": 1, "between_forms": ["one that isn't listed", "A"], "atoms_that_move_A": [["Cu", 2.17], ["Cu", 1.56]], "Cu_at_the_top": {"height_A": -1.54, "neighbours_A": {"Cu": [2.32, 2.38, 2.39, 2.41, 2.47, 2.5, 2.51, 2.82], "Ta": [2.68]}, "next_atom_beyond_those_A": 3.19, "Voronoi_volume_A3": 13.3, "Bader_charge_e": -0.08}, "top": "Its higher end, as no barrier was found between the two.", "top_over_the_lowest_form_eV": {"r²SCAN": 1.67}}, {"hop": 2, "between_forms": ["one that isn't listed", "one that isn't listed"], "atoms_that_move_A": [["Cu", 2.38], ["Cl", 1.4]], "Cl_at_the_top": {"height_A": -0.54, "neighbours_A": {"Cu": [2.26, 2.71, 2.71], "Ta": [2.35, 2.49, 2.49]}, "next_atom_beyond_those_A": 2.92, "Voronoi_volume_A3": 14.2, "Bader_charge_e": -0.79}, "top_over_the_lowest_form_eV": {"r²SCAN": 1.71}}, {"hop": 3, "between_forms": ["B", "C"], "atoms_that_move_A": [["Cu", 2.65], ["Cl", 1.3]], "Cl_at_the_top": {"height_A": -0.61, "neighbours_A": {"Cu": [2.24, 2.33], "Ta": [2.36, 2.53, 2.54]}, "next_atom_beyond_those_A": 2.82, "Voronoi_volume_A3": 14.0, "Bader_charge_e": -0.81}, "top_over_its_two_ends_eV": {"r²SCAN": [1.26, 0.16]}, "top_over_the_lowest_form_eV": {"r²SCAN": 1.74}}], "lowest_route_along_[-101]": {"hops_in_a_repeat": 10, "repeat_A": {"[-101]": 2.53, "[1-21]": 4.38}, "highest_hop": 3, "migration_barrier_eV": {"r²SCAN": 1.74, "PBEsol": 1.69, "RPBE": 1.57}}, "lowest_route_along_[1-21]": {"hops_in_a_repeat": 10, "repeat_A": {"[-101]": 2.53, "[1-21]": 4.38}, "highest_hop": 3, "migration_barrier_eV": {"r²SCAN": 1.74, "PBEsol": 1.69, "RPBE": 1.57}}}, {"defect": "Cl as an interstitial, or on a site beside an interstitial Cu atom", "no_result": "No form of it was relaxed at the interface in an otherwise unchanged host."}], "result": {"in the perfect crystal": {"carried_in_r²SCAN_by": "Cl in place of Cu, with one Cu vacancy", "activation_energy_eV": {"r²SCAN": 1.44, "PBEsol": 1.6, "RPBE": 1.25}}, "along [-101]": {"carried_in_r²SCAN_by": "Cl in place of Cu, with one Cu vacancy", "activation_energy_eV": {"r²SCAN": 1.74, "PBEsol": 1.69, "RPBE": 1.57}}, "along [1-21]": {"carried_in_r²SCAN_by": "Cl in place of Cu, with one Cu vacancy", "activation_energy_eV": {"r²SCAN": 1.74, "PBEsol": 1.69, "RPBE": 1.57}}, "segregation_energy_eV_negative_if_bound": {"r²SCAN": -1.07, "PBEsol": -0.89, "RPBE": -1.04}, "easiest_top_over_the_lowest_state_in_the_perfect_crystal_eV": {"r²SCAN": 0.67, "PBEsol": 0.8, "RPBE": 0.53}, "easiest_direction_less_the_perfect_crystal_eV": {"r²SCAN": 0.3, "PBEsol": 0.1, "RPBE": 0.33}, "agreement": "The methods agree on the sign. In r²SCAN, PBEsol and RPBE the activation energy is higher along the interface. They span 0.23 eV, or 70% of the largest.", "with_the_segregation_energy_counted": {"about": "That difference plus the segregation energy is the change in the activation energy of the flux of Cl, while it's dilute and in equilibrium with the perfect crystal. A strongly bound one soon fills its sites, and then gains less.", "easiest_direction_less_the_perfect_crystal_eV": {"r²SCAN": -0.77, "PBEsol": -0.79, "RPBE": -0.71}, "agreement": "The methods agree on the sign. In r²SCAN, PBEsol and RPBE that flux has a lower activation energy along the interface. They span 0.08 eV, or 10% of the largest."}, "log10_rates": {"about": "The common logarithm of (kT/h) exp(−E/kT), per second, with that activation energy as E. The prefactor is assumed, and entropies and correlation are left out, so it may be off by a few powers of ten.", "at_100_C": {"easiest direction": {"r²SCAN": -10.6, "PBEsol": -9.9, "RPBE": -8.3, "spread": 2.3}, "perfect crystal": {"r²SCAN": -6.6, "PBEsol": -8.7, "RPBE": -4.0, "spread": 4.7}}, "at_400_C": {"easiest direction": {"r²SCAN": 0.1, "PBEsol": 0.5, "RPBE": 1.4, "spread": 1.3}, "perfect crystal": {"r²SCAN": 2.4, "PBEsol": 1.2, "RPBE": 3.8, "spread": 2.6}}}}, "structures": {"of": "Cl in place of Cu, with one Cu vacancy, at the interface, relaxed in r²SCAN", "cell_A": [[7.5849, 4.3791, 0.0], [-7.5849, 4.3791, 0.0], [0.0, 0.0, 25.7241]], "interface_at_z_A": 12.86, "symbols": "N N N Ta Ta Ta N N N Ta Ta Ta N N N Ta Ta Ta Cu Cu Cu Cu Cu Cu Cu Cu Cu Cu Cu Cu Ta Ta Ta N N N Ta Ta Ta N N N Ta Ta Ta Ta Ta Ta N N N Ta Ta Ta N N N Ta Ta Ta Ta Ta Ta N N N Ta Ta Ta N N N Ta Ta Ta Cu Cu Cu Cu Cu Cu Cu Cu Cu Cu Cu Cu Cu Cu Cu Cu Cu Cu Cu Cu Cu Cu Cu Cu Cu Cu Cu Cu Cu Cu Cu Cu Cu Cu Cu Cu Cu Cu Cu Cu Cu Cu Cu Cu Cu Cu Cu Cu Cu Cu Cu Cu Cu Cu Cu Cu Cu Cu Cu Cu Cu Cu Cu Cu Cu Cu Cu Cu Cu Cu Cl", "lowest_form_A": [[2.48, 4.38, 21.23], [2.49, 1.46, 21.23], [-0.05, 2.93, 21.23], [1.62, 0.02, 22.7], [4.19, 1.46, 22.7], [1.63, 2.9, 22.7], [-0.05, 8.76, 21.23], [-0.04, 5.84, 21.23], [-2.58, 7.31, 21.23], [-0.9, 4.4, 22.7], [1.66, 5.84, 22.7], [-0.9, 7.28, 22.7], [5.01, 8.76, 21.23], [5.01, 5.84, 21.23], [2.48, 7.31, 21.23], [4.15, 4.4, 22.7], [6.72, 5.84, 22.7], [4.15, 7.28, 22.7], [0.8, 1.46, 24.98], [-0.38, 3.5, 25.01], [2.15, 3.8, 25.01], [3.15, 1.46, 25.01], [-1.73, 5.84, 24.98], [-2.91, 7.88, 25.01], [-0.38, 8.18, 25.01], [0.62, 5.84, 25.01], [3.32, 5.84, 24.98], [2.14, 7.88, 25.01], [4.68, 8.18, 25.01], [5.68, 5.84, 25.01], [1.65, 0.04, 13.99], [4.19, 1.49, 14.04], [1.62, 2.9, 13.99], [2.49, 4.4, 15.47], [2.48, 1.48, 15.48], [-0.04, 2.94, 15.47], [1.64, 0.02, 16.9], [4.17, 1.48, 16.91], [1.64, 2.94, 16.9], [5.01, 0.01, 18.36], [2.48, 1.47, 18.36], [-0.04, 2.93, 18.35], [1.64, 0.01, 19.8], [4.17, 1.47, 19.81], [1.64, 2.93, 19.8], [-0.88, 4.42, 14.04], [1.65, 5.9, 14.05], [-0.9, 7.28, 14.0], [-0.04, 8.77, 15.47], [-0.03, 5.86, 15.49], [-2.57, 7.32, 15.49], [-0.88, 4.39, 16.91], [1.65, 5.86, 16.92], [-0.88, 7.32, 16.91], [2.48, 4.39, 18.36], [-0.04, 5.85, 18.36], [-2.57, 7.31, 18.36], [-0.89, 4.39, 19.81], [1.64, 5.85, 19.81], [-0.89, 7.31, 19.81], [4.21, 4.42, 14.05], [6.71, 5.86, 13.99], [4.18, 7.32, 14.0], [5.02, 8.78, 15.49], [5.03, 5.86, 15.48], [2.49, 7.33, 15.48], [4.17, 4.4, 16.92], [6.7, 5.85, 16.9], [4.17, 7.32, 16.91], [7.54, 4.39, 18.35], [5.01, 5.85, 18.36], [2.49, 7.31, 18.36], [4.17, 4.39, 19.81], [6.7, 5.85, 19.8], [4.17, 7.31, 19.8], [2.01, 0.66, 1.36], [0.81, 2.88, 1.37], [3.3, 2.88, 1.36], [4.55, 0.73, 1.37], [3.27, -0.07, 3.43], [2.02, 2.11, 3.44], [-0.52, 2.13, 3.44], [0.74, -0.07, 3.43], [0.72, 1.36, 5.5], [-0.54, 3.55, 5.51], [1.99, 3.54, 5.51], [3.26, 1.36, 5.49], [1.97, 0.6, 7.54], [0.69, 2.79, 7.6], [3.24, 2.77, 7.56], [4.51, 0.59, 7.56], [3.2, -0.18, 9.58], [1.96, 2.05, 9.62], [-0.59, 1.98, 9.66], [0.76, -0.14, 9.63], [3.11, 1.14, 11.72], [0.8, 1.5, 11.73], [-0.66, 3.32, 11.74], [-0.52, 5.04, 1.36], [-1.72, 7.25, 1.37], [0.77, 7.26, 1.36], [2.02, 5.11, 1.37], [0.75, 4.31, 3.44], [-0.51, 6.49, 3.44], [-3.04, 6.5, 3.43], [-1.78, 4.31, 3.43], [-1.8, 5.74, 5.5], [-3.07, 7.92, 5.5], [-0.54, 7.92, 5.5], [0.73, 5.74, 5.51], [-0.55, 4.99, 7.57], [-1.82, 7.16, 7.58], [0.7, 7.17, 7.57], [1.97, 4.96, 7.59], [0.66, 4.22, 9.69], [-0.61, 6.45, 9.68], [-3.13, 6.38, 9.67], [-1.8, 4.2, 9.59], [-0.37, 8.25, 11.72], [0.29, 5.82, 11.81], [-1.99, 5.39, 11.78], [-2.72, 7.57, 11.8], [4.54, 5.04, 1.36], [3.34, 7.25, 1.37], [5.83, 7.26, 1.36], [7.07, 5.11, 1.37], [5.8, 4.31, 3.43], [4.54, 6.49, 3.43], [2.02, 6.5, 3.44], [3.27, 4.3, 3.44], [3.25, 5.73, 5.5], [1.98, 7.93, 5.49], [4.52, 7.92, 5.49], [5.78, 5.73, 5.5], [4.51, 4.96, 7.55], [3.22, 7.16, 7.53], [5.77, 7.16, 7.55], [7.03, 4.97, 7.57], [5.74, 4.22, 9.66], [1.92, 6.38, 9.61], [3.24, 4.2, 9.61], [4.44, 7.78, 11.52], [5.4, 5.61, 11.76], [4.44, 6.38, 9.56], [2.06, 7.58, 11.75], [2.51, 4.41, 12.28]], "top_of_the_easiest_route_A": [[2.48, 4.38, 21.23], [2.49, 1.46, 21.23], [-0.05, 2.93, 21.23], [1.62, 0.02, 22.7], [4.19, 1.46, 22.7], [1.63, 2.9, 22.7], [-0.05, 8.76, 21.23], [-0.04, 5.84, 21.23], [-2.58, 7.31, 21.23], [-0.9, 4.4, 22.7], [1.66, 5.84, 22.7], [-0.9, 7.28, 22.7], [5.01, 8.76, 21.23], [5.01, 5.84, 21.23], [2.48, 7.31, 21.23], [4.15, 4.4, 22.7], [6.72, 5.84, 22.7], [4.15, 7.28, 22.7], [0.8, 1.46, 24.98], [-0.38, 3.5, 25.01], [2.15, 3.8, 25.01], [3.15, 1.46, 25.01], [-1.73, 5.84, 24.98], [-2.91, 7.88, 25.01], [-0.38, 8.18, 25.01], [0.62, 5.84, 25.01], [3.32, 5.84, 24.98], [2.14, 7.88, 25.01], [4.68, 8.18, 25.01], [5.68, 5.84, 25.01], [1.65, 0.04, 14.03], [4.19, 1.48, 14.02], [1.72, 2.95, 13.95], [2.51, 4.39, 15.48], [2.5, 1.49, 15.46], [-0.02, 2.95, 15.46], [1.65, 0.02, 16.91], [4.18, 1.48, 16.91], [1.65, 2.94, 16.9], [5.02, 0.01, 18.36], [2.49, 1.47, 18.35], [-0.04, 2.93, 18.35], [1.64, 0.01, 19.81], [4.17, 1.47, 19.81], [1.64, 2.93, 19.8], [-0.91, 4.46, 14.04], [1.68, 5.87, 14.05], [-0.86, 7.29, 14.02], [-0.04, 8.78, 15.49], [-0.03, 5.86, 15.5], [-2.56, 7.32, 15.49], [-0.88, 4.39, 16.92], [1.65, 5.85, 16.92], [-0.88, 7.31, 16.92], [2.49, 4.39, 18.36], [-0.04, 5.85, 18.36], [-2.57, 7.31, 18.36], [-0.88, 4.39, 19.81], [1.64, 5.85, 19.81], [-0.88, 7.31, 19.81], [4.21, 4.43, 14.03], [6.71, 5.84, 14.04], [4.16, 7.29, 14.01], [5.02, 8.77, 15.49], [5.03, 5.86, 15.49], [2.49, 7.32, 15.49], [4.18, 4.39, 16.91], [6.71, 5.86, 16.91], [4.18, 7.32, 16.91], [7.55, 4.39, 18.36], [5.02, 5.85, 18.36], [2.49, 7.31, 18.36], [4.17, 4.39, 19.81], [6.7, 5.85, 19.81], [4.17, 7.31, 19.81], [2.0, 0.66, 1.36], [0.8, 2.88, 1.37], [3.29, 2.88, 1.36], [4.54, 0.73, 1.37], [3.26, -0.07, 3.42], [2.0, 2.11, 3.43], [-0.53, 2.13, 3.44], [0.72, -0.07, 3.43], [0.7, 1.37, 5.5], [-0.57, 3.55, 5.52], [1.96, 3.54, 5.49], [3.23, 1.35, 5.47], [1.94, 0.58, 7.52], [0.66, 2.81, 7.6], [3.19, 2.77, 7.52], [4.46, 0.58, 7.55], [3.14, -0.18, 9.61], [1.9, 1.98, 9.57], [-0.63, 2.01, 9.62], [0.64, -0.22, 9.6], [2.93, 1.27, 11.75], [0.6, 0.98, 11.68], [-0.53, 5.04, 1.37], [-1.73, 7.25, 1.37], [0.76, 7.26, 1.36], [2.0, 5.11, 1.36], [0.72, 4.31, 3.43], [-0.53, 6.49, 3.43], [-3.06, 6.5, 3.42], [-1.81, 4.3, 3.44], [-1.83, 5.73, 5.5], [-3.1, 7.93, 5.47], [-0.57, 7.93, 5.49], [0.69, 5.74, 5.5], [-0.58, 4.98, 7.59], [-1.87, 7.17, 7.55], [0.66, 7.15, 7.56], [1.92, 4.97, 7.54], [1.51, 3.89, 10.98], [-0.68, 6.42, 9.62], [-3.18, 6.37, 9.61], [-1.85, 4.24, 9.59], [-0.95, 8.04, 11.6], [0.37, 5.98, 11.82], [-2.01, 5.83, 11.74], [-3.51, 7.74, 11.68], [4.53, 5.04, 1.36], [3.32, 7.25, 1.37], [5.82, 7.26, 1.36], [7.06, 5.11, 1.37], [5.78, 4.31, 3.42], [4.52, 6.49, 3.42], [1.99, 6.5, 3.42], [3.24, 4.31, 3.42], [3.22, 5.74, 5.47], [1.96, 7.92, 5.48], [4.48, 7.92, 5.5], [5.76, 5.74, 5.48], [4.46, 5.0, 7.5], [3.16, 7.14, 7.58], [5.72, 7.17, 7.58], [7.0, 4.98, 7.54], [5.65, 4.29, 9.55], [4.4, 6.46, 9.66], [1.8, 6.26, 9.66], [3.24, 4.23, 9.48], [4.48, 8.1, 11.62], [5.32, 5.67, 11.78], [2.98, 5.56, 11.78], [2.02, 7.71, 11.73], [-0.16, 3.11, 12.26]]}, "notes_on_the_results": {"doubts": ["For Cl in place of Cu, with one Cu vacancy, at the interface: in this narrow cell it can travel through its periodic image, by a closed row of displaced atoms or by leaving a part of itself behind, which is no lone defect's route. Such forms, and the hops whose proposed paths do so, were set aside, though one such form lies 0.11 eV lower in r²SCAN, at the relaxations' settings. "]}, "run_times": ["search for forms and paths on the learned potential PET-MAD, 30 runs (107 to 148 atoms): 2 to 2,142 s each on 8 vCPUs (AMD EPYC, AMD EPYC 9755, Intel Xeon).", "search for forms and paths on the learned potential PET-MAD, 5 runs (146 to 148 atoms): 3 to 5,609 s each on 16 vCPUs (AMD EPYC, Intel Xeon).", "r²SCAN relaxations of forms, paths and saddles in the DFT code, in which at least one calculation stopped for want of memory, 62 runs: 420 to 3,791 s each on 8 vCPUs (AMD EPYC, AMD EPYC 9755, Intel Xeon).", "r²SCAN relaxations of forms, paths and saddles in the DFT code, 89 runs (146 to 148 atoms): 246 to 6,479 s each on 16 vCPUs (AMD EPYC, AMD EPYC 9755, Intel Xeon, Intel Xeon 6975P-C, Intel Xeon Platinum 8259CL, Intel Xeon Platinum 8488C).", "r²SCAN single point, with a search for lower electronic states, in the DFT code, 12 runs (107 to 147 atoms): 36 to 81 s each on one H100.", "PBEsol stresses of the perfect crystal, for its lattice, in the DFT code (1 atoms): 4 s on 16 vCPUs (AMD EPYC).", "PBEsol single point, with a search for lower electronic states, in the DFT code, 8 runs (107 to 147 atoms): 25 to 63 s each on one H100.", "RPBE stresses of the perfect crystal, for its lattice, in the DFT code (1 atoms): 5 s on 16 vCPUs (AMD EPYC).", "RPBE single point, with a search for lower electronic states, in the DFT code, 8 runs (107 to 147 atoms): 23 to 45 s each on one H100.", "r²SCAN relaxations of forms, paths and saddles in the DFT code, 9 runs (107 to 146 atoms): 175 to 827 s each on 8 vCPUs (AMD EPYC, AMD EPYC 9755, Intel Xeon).", "force constants on the learned potential PET-MAD, from which DFT's optimiser starts (146 atoms): 53 s on 8 vCPUs (Intel Xeon).", "r²SCAN relaxations of forms, paths and saddles in the DFT code (146 atoms): 91 s on one H100.", "r²SCAN single point, with a search for lower electronic states, in the DFT code (147 atoms): 59 s on one H200.", "PBEsol single point, with a search for lower electronic states, in the DFT code (147 atoms): 34 s on one H200.", "RPBE single point, with a search for lower electronic states, in the DFT code (147 atoms): 35 s on one H200."]}